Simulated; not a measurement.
{"material": "amorphous SiO₂/largely crystalline HfO₂ with an oxide layer of 75% W and 25% Na", "family": "dipole layers between amorphous silica and largely crystalline hafnia", "design": {"dopant": "W", "codopant": "Na", "share": 25}, "added_cations_1e14_per_cm2": {"Na": 1.81, "W": 5.44}, "method": "Learned potentials made this structure. NEP89 quenched the two films, and PET-MAD relaxed them, and then, with every mass set to 25 u, melted the middle of the stack at 5000 K, held it at 3200 K for 4.5 ps, cooled it to 1400 K in 9 ps and then to 100 K, and relaxed it. r²SCAN at 500 eV (PAW, Γ point, dipole correction) then relaxed it for up to 12 steps, towards 0.12 eV/Å. Atoms tagged 0 stayed where the potentials put them, and those tagged 2 moved as one body. The undoped stacks' and crystalline oxides' values were calculated beforehand in the DFT code, with the same PAW files. A threshold shift is the vacuum step of a blank, which is the same stack with a layer of HfO₂, less this stack's.", "check_against_measurements": "This method missed its check: for six elements, differences between mean shifts were 0.32 V off, where 0.25 was allowed and predicting no change gives 0.44. That supports a large change's direction, and not its size. The other quantities are unchecked. No measured shift was compared for Na. No measured shift was compared for W.", "limits": "There is no silicon channel, gate metal or fixed charge, and the layer was put at the interface by hand. The potentials have no explicit long-range electrostatics. PET-MAD's energies favour large dipoles more than r²SCAN's do, so it probably exaggerates differences between layers. The slab's free faces can set its gap. The melt's height is fixed by an assumed volume for each oxide, which the added thickness mostly repeats.", "note": "This is one small glass. Its step scatters from glass to glass by 0.6 to 1.2 V, depending on the layer, so only the mean of many is a prediction. A state's shares are as the DFT code divides it among the atoms, and another division would give other shares.", "zero_of_the_shifts": "The blank only adds HfO₂ to HfO₂, which should shift nothing, yet its vacuum step lies 0.26 ± 0.05 V from that of the stack with no layer, for an unknown cause. So the zero of these shifts is unsure by about that much, and those from the blank were mostly more negative than the measured ones.", "threshold_shift_of_all_cells_V": {"mean": -0.614, "standard_error": 0.08, "cells": 126, "mean_from_the_stack_with_no_layer": -0.355}, "r2SCAN": {"vacuum_step_hafnia_less_silica_eV": -0.229, "slab_gap_eV": 2.519, "highest_filled_state_shares": {"O": 0.96, "Si": 0.0, "Hf": 0.04, "W": 0.0, "Na": 0.0}, "lowest_empty_state_shares": {"O": 0.37, "Si": 0.0, "Hf": 0.08, "W": 0.55, "Na": 0.01}, "threshold_shift_V": -1.067, "largest_force_left_eV_per_angstrom": 0.101, "dopants": {"Na": {"effective_coordination_number": 3.35, "oxygen_bond_angstrom": 2.317, "share_of_its_oxygens_on_Si": 0.14, "share_of_its_oxygens_on_Hf": 0.57}, "W": {"effective_coordination_number": 4.33, "oxygen_bond_angstrom": 1.824, "share_of_its_oxygens_on_Si": 0.04, "share_of_its_oxygens_on_Hf": 0.85}}, "Si_O_Si_bridges": 48, "oxygens_on_one_Si": 1, "O_O_bonds": 0}, "structure_from_the_learned_potentials": {"cell_angstrom": [10.5, 10.5, 30.0], "elements": "O O Si O O O O Si O O O Si O O O Si O Si Si O O O O O O O Si O Si Si O O O Si O O Si O Si O Si O O O O Si O O Si O Si O O O O Si O O Si O O Si Si O O Si Si O Si Si O O O O Hf O O O O O O O O O Hf Hf O Hf Hf O O Hf O Hf O O O Hf O Hf Hf O O O O O O Hf Hf O O O Hf Hf O O Hf O Hf O O Hf O O O Hf O O O O Hf Hf O Hf O O O Hf O O O O Hf Hf O O W O O O Na O O O O O O O O W W W W O O W O O O O Na", "tags": "100010011000011001001011001001101010111110011001111100111000010011110011221211122212221211122112112121212221221112121211222212211112221121112121111111111111111111111111111", "positions_angstrom": [[6.442, 8.999, 9.862], [10.329, 9.98, 5.407], [3.38, 1.358, 6.11], [6.757, 5.049, 8.304], [0.636, 9.436, 9.989], [6.169, 8.656, 5.607], [4.841, 9.188, 7.789], [3.629, 9.307, 11.739], [5.49, 5.599, 12.793], [3.032, 5.545, 5.182], [8.821, 7.913, 5.483], [7.364, 7.682, 6.15], [7.902, 3.769, 6.335], [8.616, 7.371, 10.071], [3.53, 1.928, 10.457], [0.332, 0.782, 6.225], [10.494, 8.426, 7.515], [4.337, 2.04, 9.058], [10.331, 9.633, 8.604], [9.469, 2.91, 8.331], [9.137, 4.048, 10.551], [4.723, 3.605, 8.931], [5.41, 6.219, 10.24], [5.51, 0.893, 9.188], [10.488, 4.592, 6.627], [1.016, 7.548, 5.216], [10.28, 3.462, 9.595], [3.54, 8.05, 5.844], [9.413, 3.357, 6.77], [5.672, 6.87, 11.744], [10.373, 4.129, 16.626], [0.295, 0.471, 7.829], [0.602, 2.328, 10.418], [10.304, 8.426, 5.885], [4.573, 8.02, 12.134], [1.853, 0.997, 5.79], [0.552, 9.455, 11.608], [7.194, 7.392, 12.143], [3.72, 1.825, 12.062], [2.22, 3.324, 15.553], [0.709, 2.05, 12.018], [9.912, 2.078, 5.903], [6.963, 6.157, 5.847], [6.28, 3.958, 10.918], [0.838, 4.608, 9.104], [3.625, 4.202, 5.948], [1.872, 6.428, 7.347], [2.054, 8.984, 12.099], [7.81, 8.463, 9.17], [3.863, 9.51, 10.15], [5.789, 4.707, 9.588], [2.222, 2.254, 12.612], [3.558, 1.579, 7.717], [3.666, 2.724, 5.258], [4.804, 2.892, 12.668], [5.168, 9.796, 9.233], [3.997, 0.247, 12.449], [4.324, 0.111, 5.643], [2.386, 6.914, 5.864], [5.187, 4.408, 6.315], [7.48, 7.823, 7.75], [8.775, 7.257, 11.69], [4.714, 9.126, 6.188], [2.556, 3.998, 7.171], [9.848, 8.448, 12.121], [9.105, 4.228, 12.154], [6.083, 3.998, 12.597], [10.272, 3.203, 12.729], [6.7, 4.818, 6.693], [1.29, 4.928, 7.583], [9.353, 5.854, 12.278], [8.762, 9.76, 8.993], [6.388, 5.664, 24.754], [1.138, 8.418, 22.993], [8.857, 1.052, 17.218], [1.13, 5.69, 22.802], [8.299, 2.593, 15.966], [9.295, 9.771, 18.334], [4.439, 7.716, 17.805], [4.642, 8.42, 22.981], [4.641, 0.445, 22.796], [6.389, 0.414, 24.749], [9.448, 5.985, 17.834], [2.886, 5.666, 24.748], [9.891, 9.538, 23.291], [8.137, 1.701, 24.386], [2.621, 1.377, 17.39], [8.137, 6.95, 24.383], [9.999, 1.462, 20.668], [2.774, 4.739, 21.161], [6.838, 1.736, 17.75], [4.638, 1.703, 24.38], [4.637, 3.169, 22.991], [4.615, 1.283, 17.849], [6.216, 4.106, 21.077], [9.888, 8.103, 24.818], [1.354, 0.902, 19.95], [8.092, 9.474, 20.077], [6.386, 8.105, 24.805], [4.632, 5.259, 20.629], [4.638, 6.955, 24.375], [8.047, 4.217, 19.099], [6.386, 2.855, 24.815], [4.223, 5.869, 15.739], [1.134, 3.166, 22.99], [9.885, 5.661, 24.754], [8.144, 8.415, 22.993], [6.444, 6.057, 15.387], [9.884, 4.285, 23.283], [9.885, 2.853, 24.811], [5.991, 6.691, 19.852], [0.408, 5.919, 19.802], [7.45, 6.094, 18.569], [2.885, 4.286, 23.283], [9.742, 9.911, 21.134], [2.892, 8.105, 24.805], [1.714, 6.548, 21.038], [9.892, 0.413, 24.762], [10.34, 7.85, 18.384], [9.822, 2.099, 18.684], [2.886, 2.854, 24.81], [2.891, 9.538, 23.28], [8.144, 0.439, 22.805], [4.639, 5.69, 22.798], [1.079, 8.312, 20.053], [1.136, 1.702, 24.382], [2.893, 0.414, 24.747], [6.447, 9.269, 18.534], [8.624, 7.594, 19.557], [6.34, 9.313, 21.102], [6.846, 2.679, 19.743], [6.388, 4.286, 23.285], [8.135, 3.162, 22.991], [1.135, 6.952, 24.382], [10.019, 3.436, 20.931], [7.794, 10.045, 16.105], [8.136, 5.689, 22.802], [10.146, 4.237, 18.965], [3.558, 7.047, 20.378], [7.998, 1.136, 20.208], [1.134, 0.443, 22.802], [7.72, 3.782, 12.827], [6.395, 9.538, 23.28], [4.935, 8.549, 19.94], [0.834, 5.715, 14.636], [5.024, 10.238, 16.508], [1.372, 2.596, 16.853], [4.979, 2.158, 19.564], [1.88, 6.48, 17.49], [3.092, 9.403, 21.071], [2.91, 4.712, 13.993], [7.208, 7.341, 16.983], [6.218, 1.474, 14.727], [6.116, 4.136, 14.514], [1.524, 3.587, 18.391], [0.161, 1.276, 16.243], [6.597, 4.945, 16.995], [0.295, 0.465, 12.22], [10.329, 7.661, 16.278], [6.389, 9.073, 16.56], [10.097, 5.848, 15.837], [3.617, 6.198, 17.397], [2.106, 9.859, 19.534], [1.433, 9.314, 17.913], [4.154, 4.975, 18.598], [6.478, 2.775, 15.777], [8.495, 5.835, 15.0], [3.845, 10.049, 18.89], [5.903, 8.068, 15.1], [4.812, 2.813, 16.609], [1.094, 9.645, 15.706]]}, "structure_after_r2SCAN": {"cell_angstrom": [10.5, 10.5, 30.0], "elements": "O O Si O O O O Si O O O Si O O O Si O Si Si O O O O O O O Si O Si Si O O O Si O O Si O Si O Si O O O O Si O O Si O Si O O O O Si O O Si O O Si Si O O Si Si O Si Si O O O O Hf O O O O O O O O O Hf Hf O Hf Hf O O Hf O Hf O O O Hf O Hf Hf O O O O O O Hf Hf O O O Hf Hf O O Hf O Hf O O Hf O O O Hf O O O O Hf Hf O Hf O O O Hf O O O O Hf Hf O O W O O O Na O O O O O O O O W W W W O O W O O O O Na", "tags": "100010011000011001001011001001101010111110011001111100111000010011110011221211122212221211122112112121212221221112121211222212211112221121112121111111111111111111111111111", "positions_angstrom": [[6.443, 8.987, 9.863], [10.329, 9.98, 5.407], [3.38, 1.358, 6.11], [6.757, 5.049, 8.304], [0.64, 9.394, 9.972], [6.169, 8.656, 5.607], [4.841, 9.188, 7.789], [3.598, 9.187, 11.717], [5.555, 5.478, 12.859], [3.032, 5.545, 5.182], [8.821, 7.913, 5.483], [7.364, 7.682, 6.15], [7.902, 3.769, 6.335], [8.584, 7.323, 10.073], [3.41, 1.852, 10.375], [0.332, 0.782, 6.225], [10.494, 8.426, 7.515], [4.323, 2.031, 9.058], [10.331, 9.633, 8.604], [9.469, 2.91, 8.331], [9.141, 4.031, 10.561], [4.723, 3.605, 8.931], [5.397, 6.151, 10.297], [5.48, 0.872, 9.229], [10.488, 4.592, 6.627], [1.016, 7.548, 5.216], [10.278, 3.45, 9.599], [3.54, 8.05, 5.844], [9.413, 3.357, 6.77], [5.661, 6.778, 11.809], [9.798, 3.599, 16.661], [0.295, 0.471, 7.829], [0.569, 2.281, 10.396], [10.304, 8.426, 5.885], [4.537, 7.915, 12.153], [1.853, 0.997, 5.79], [0.538, 9.375, 11.588], [7.16, 7.372, 12.151], [3.655, 1.711, 11.97], [1.622, 2.787, 15.606], [0.67, 1.972, 11.987], [9.912, 2.078, 5.903], [6.963, 6.157, 5.847], [6.332, 3.914, 10.903], [0.842, 4.593, 9.105], [3.625, 4.202, 5.948], [1.872, 6.428, 7.347], [2.023, 8.862, 12.063], [7.807, 8.444, 9.181], [3.856, 9.395, 10.132], [5.807, 4.68, 9.6], [2.189, 2.19, 12.57], [3.558, 1.579, 7.717], [3.666, 2.724, 5.258], [4.79, 2.738, 12.461], [5.159, 9.767, 9.247], [3.931, 0.15, 12.377], [4.324, 0.111, 5.643], [2.386, 6.914, 5.864], [5.187, 4.408, 6.315], [7.48, 7.823, 7.75], [8.731, 7.2, 11.697], [4.714, 9.126, 6.188], [2.556, 3.998, 7.171], [9.833, 8.376, 12.111], [9.063, 4.153, 12.169], [6.062, 3.83, 12.581], [10.25, 3.122, 12.713], [6.7, 4.818, 6.693], [1.29, 4.928, 7.583], [9.261, 5.789, 12.309], [8.765, 9.74, 9.006], [5.725, 4.978, 24.716], [0.475, 7.732, 22.955], [8.259, 0.491, 17.24], [0.466, 5.005, 22.764], [7.78, 2.051, 15.985], [8.638, 9.205, 18.353], [3.758, 7.1, 17.766], [3.978, 7.734, 22.943], [3.977, -0.241, 22.758], [5.725, -0.272, 24.711], [8.841, 5.454, 17.857], [2.222, 4.98, 24.709], [9.227, 8.852, 23.252], [7.473, 1.015, 24.348], [2.041, 0.828, 17.377], [7.474, 6.264, 24.345], [9.402, 0.852, 20.672], [2.12, 4.117, 21.128], [6.269, 1.219, 17.712], [3.975, 1.017, 24.342], [3.973, 2.483, 22.953], [4.024, 0.749, 17.766], [5.572, 3.484, 21.05], [9.224, 7.417, 24.78], [0.761, 0.32, 19.971], [7.416, 8.908, 20.108], [5.722, 7.42, 24.767], [3.966, 4.61, 20.572], [3.974, 6.269, 24.337], [7.428, 3.646, 19.072], [5.722, 2.169, 24.776], [3.748, 5.286, 15.631], [0.47, 2.48, 22.952], [9.222, 4.975, 24.716], [7.48, 7.729, 22.955], [5.973, 5.589, 15.324], [9.22, 3.599, 23.245], [9.221, 2.167, 24.773], [5.34, 6.061, 19.791], [-0.195, 5.342, 19.804], [6.833, 5.515, 18.536], [2.221, 3.6, 23.245], [9.11, 9.302, 21.095], [2.228, 7.419, 24.766], [1.083, 5.961, 21.055], [9.228, -0.273, 24.724], [9.66, 7.347, 18.435], [9.231, 1.515, 18.696], [2.222, 2.168, 24.772], [2.228, 8.852, 23.241], [7.48, -0.247, 22.767], [3.976, 5.004, 22.76], [0.472, 7.736, 20.033], [0.473, 1.016, 24.344], [2.229, -0.272, 24.709], [5.801, 8.716, 18.489], [7.947, 7.029, 19.569], [5.66, 8.658, 21.067], [6.244, 2.1, 19.72], [5.724, 3.6, 23.247], [7.471, 2.476, 22.952], [0.471, 6.266, 24.344], [9.357, 2.836, 20.931], [7.231, 9.514, 16.072], [7.472, 5.003, 22.763], [9.531, 3.674, 18.986], [2.91, 6.395, 20.321], [7.378, 0.544, 20.181], [0.47, -0.243, 22.763], [7.7, 3.638, 12.84], [5.731, 8.852, 23.242], [4.277, 7.904, 19.879], [0.311, 5.231, 14.644], [4.442, 9.712, 16.436], [0.758, 2.037, 16.889], [4.373, 1.605, 19.49], [1.294, 5.694, 17.256], [2.485, 8.747, 21.03], [2.285, 4.179, 14.042], [6.585, 6.804, 16.979], [5.743, 1.061, 14.636], [5.854, 3.7, 14.402], [0.903, 2.983, 18.449], [-0.439, 0.721, 16.264], [6.066, 4.366, 16.894], [0.28, 0.387, 12.185], [9.772, 7.159, 16.353], [5.814, 8.558, 16.534], [9.625, 5.344, 15.9], [3.051, 5.543, 17.274], [1.511, 9.282, 19.509], [0.793, 8.771, 17.912], [3.577, 4.347, 18.508], [5.989, 2.329, 15.742], [8.042, 5.409, 15.041], [3.237, 9.482, 18.853], [5.363, 7.575, 15.053], [4.281, 2.26, 16.5], [0.446, 9.082, 15.726]]}, "run_times": ["melt and quench of 2 cells with the learned potential PET-MAD, 64 runs (171 atoms): 2,325 to 6,696 s each on 4 vCPUs (AMD EPYC, Intel Xeon).", "r²SCAN relaxation, 127 runs (171 atoms): 141 to 1,203 s each on 16 vCPUs (AMD EPYC, Intel Xeon).", "HSE06 single point, 4 runs (171 atoms): 728 to 1,085 s each on 16 vCPUs (AMD EPYC, Intel Xeon)."]}